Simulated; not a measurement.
{"formula": "C6H16Cl4N2Pb", "space_group": "P2_1/c", "property": "band gap", "method": {"name": "HSE06, without phonons or spin–orbit coupling, but for the values that name the coupling", "program": "dft", "known_error": "In our tests on ten halides of Tl or Pb, HSE06 without spin–orbit coupling missed the measured gap by 0.3 eV on average, either way."}, "notes": ["The change that spin–orbit coupling makes to the gap is from HSE06 made self-consistent with it.", "If this is a halide perovskite, its gap with the coupling is far too narrow: in our tests by 0.5 eV with germanium, and in static cubic cells by 1.1 to 2.1 with tin and 1.5 with lead.", "Coordinates of k are in the reciprocal axes of the conventional cell.", "The remaining notes are on the crystal's structure and ground state.", "Another structure of this formula may hold other molecules, as an isomer does, and then isn't a form of the same compound."], "values": {"band_gap_eV": 3.87, "gap_type": "direct", "valence_top_at": "zone-boundary point k = (0.5, 0, 0)", "conduction_bottom_at": "zone-boundary point k = (0.5, 0, 0)", "least_direct_gap_eV": 3.87, "band_gap_with_spin_orbit_eV": 3.07, "least_direct_gap_with_spin_orbit_eV": 3.07}, "structure": {"cell": {"a": 12.138, "b": 7.413, "c": 8.038, "beta": 110.24}, "sites": [["N", "4e", 0.2145, 0.0073, 0.5352], ["H", "4e", 0.1414, 0.5495, 0.0513], ["H", "4e", 0.2041, 0.4837, 0.9023], ["H", "4e", 0.2211, 0.1391, 0.5822], ["H", "4e", 0.3131, 0.7362, 0.0892], ["H", "4e", 0.3466, 0.0551, 0.8792], ["H", "4e", 0.4227, 0.6613, 0.4092], ["H", "4e", 0.4307, 0.1425, 0.6457], ["H", "4e", 0.489, 0.0707, 0.3239], ["Pb", "2a", 0, 0, 0], ["C", "4e", 0.3203, 0.5966, 0.1312], ["C", "4e", 0.3831, 0.5507, 0.3209], ["C", "4e", 0.4347, 0.001, 0.6816], ["Cl", "4e", 0.0467, 0.6824, 0.2158], ["Cl", "4e", 0.2444, 0.0859, 0.1642]], "relaxed_in": "r²SCAN+rVV10", "starting_structure": "a measured one from the Crystallography Open Database"}, "ground_state": {"method": "r²SCAN+rVV10", "program": "dft", "energy_above_hull_meV_per_atom": 142, "band_gap_eV": 3.39, "band_gap_with_spin_orbit_eV": 2.61, "magnetic_order": "none"}, "notes_on_the_results": {"notes": ["The remaining notes are on the crystal's structure and ground state.", "Another structure of this formula, in space group P2_12_12_1, lies 61 meV per atom below the crystal."]}, "run_times": {"this_property": ["HSE06 single point with band energies (58 atoms, 12 k-points, bands at 3 k-points): 30 s on 32 vCPUs (AMD EPYC).", "HSE06 single point with band energies (58 atoms, 9 k-points, bands at 1 k-point): 37 s on 16 vCPUs (AMD EPYC).", "HSE06+SOC single point with band energies (58 atoms, 9 k-points, bands at 1 k-point): 6.5 min on 8 vCPUs (AMD EPYC).", "Together these used 78 vCPU-minutes."]}}